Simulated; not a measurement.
{"material": "PdCu₃ on CdSe(10-10)", "family": "metallic compounds on III–V and II–VI semiconductors", "design": {"semiconductor": "CdSe", "face": "(10-10)", "contact": "PdCu3"}, "name": "PdCu₃ on CdSe(10-10)", "semiconductor": "CdSe", "semiconductor_face": "(10-10)", "contact": "PdCu3", "contact_structure": "relaxed from COD 5910109", "contact_space_group": "Pm-3m", "spin": "none, so any magnetic order is left out", "terminating_element": null, "segregated_element": null, "method": "Periodic cells of alternating semiconductor and contact, each with two interfaces and its own orientation of the contact, which takes the strain. The learned potential PET-MAD chose each cell's endings and arrangement. Our DFT code then relaxed all but the semiconductor's middle in r²SCAN (PAW, 480 eV). A barrier joins r²SCAN's Fermi level to the bulk's HSE06 band edges through the electrostatic potential in that middle, with spin–orbit coupling in the valence edge. It and the interface energy are means of the cell's two interfaces. The interface energy is against the bulk semiconductor and the strained contact, whose strain energy is the learned potential's, at the chemical potentials given, which are in the middle of any range that is left free, and against the pure element for any added atoms. That with no reservoir has each cell at the potentials that favour it least, of those that the two crystals allow. A relaxation has settled once its forces are under 0.12 eV/Å and the next step promises under 0.03 eV, or once they are under 0.35 eV/Å and two steps have gained under 0.03 eV.", "check_against_measurements": {"summary": "This method failed its comparison with measurements on such contacts. Against 47 published barriers of cleanly laid contacts on III–V crystals, nearly all pure metals and two on an antimony-covered face, it was 0.30 eV off (root mean square), and 0.19 eV too low on average. The difference between two contacts on one crystal was 0.22 eV off, which is worse than the 0.17 eV of predicting none, though the difference between two semiconductors under one metal did beat that. These compounds, the ordered alloys and interface energies are unchecked. So these values are this method's, and aren't known to be a real contact's.", "properties": {}}, "notes": ["every interface is clean and at 0 K; the search lets the outer 3 to 4 Å of each crystal mix, which for a reactive metal can take up most or all of the contact, as that may be only 11 Å thick", "the search is short and can miss the lowest arrangement, and the barriers have no image lowering or band bending", "the k-mesh is shifted to leave out the zone's centre, so states at a band's very edge aren't sampled; a negative barrier means that the Fermi level lies in the band, and its size is rough", "VASP supplied the band edges' small steps from the k-mesh to the true extrema, and the spin–orbit shift", "the comparison with measurements above has no II–VI crystal; in a separate one, electron barriers on ZnS, ZnTe and CdTe were nearly 0.4 eV too low"], "caution": "Some of these results are doubtful; see the notes after them.", "electron_barrier_eV": -0.01, "hole_barrier_eV": 1.42, "hse06_band_gap_eV": 1.41, "interface_energy_J_per_m2": 1.0, "interface_energy_with_no_reservoir_J_per_m2": 1.06, "values_are": "means over the cells", "cells_without_a_result": 0, "barrier_standard_error_eV": 0.16, "barrier_standard_error_is": "from these cells' scatter", "chemical_potentials_against_the_elements_eV": {"Cd": -0.76, "Se": -0.76, "Pd": -0.2, "Cu": -0.07}, "cells": [{"contact_face": "(100)", "contact_strains_percent": [1.4, -3.4], "area_angstrom2": 92.4, "formula": "Cd42Cu70Pd28Se42", "electron_barrier_eV": 0.16, "hole_barrier_eV": 1.26, "interface_energy_J_per_m2": 0.94, "k_mesh": [4, 2, 1], "largest_force_eV_per_angstrom": 0.042, "relaxation_settled": true, "thickest_mixed_layer_angstrom": 0.0, "contact_atoms": 98, "contact_atoms_over_3.6_angstrom_from_the_semiconductors": 70, "structure_from_the_learned_potential": {"lattice_angstrom": [[4.346, 7.089, 0.0], [-8.692, 7.089, 0.0], [-0.251, -2.209, 39.292]], "species": ["Cu", "Cu", "Cu", "Cu", "Cu", "Cu", "Cu", "Cu", "Cu", "Cu", "Cu", "Cu", "Cu", "Cu", "Cu", "Cu", "Cu", "Cu", "Cu", "Pd", "Pd", "Pd", "Cu", "Pd", "Cu", "Pd", "Pd", "Pd", "Se", "Cd", "Cd", "Se", "Cd", "Se", "Cd", "Se", "Cd", "Se", "Cd", "Se", "Se", "Se", "Cd", "Se", "Cd", "Cd", "Cd", "Se", "Cd", "Se", "Cd", "Se", "Cd", "Se", "Cd", "Se", "Cd", "Se", "Cd", "Se", "Cd", "Se", "Cd", "Se", "Cd", "Se", "Cd", "Se", "Cd", "Se", "Cd", "Se", "Cd", "Se", "Cd", "Se", "Cd", "Se", "Cd", "Se", "Cd", "Se", "Cd", "Se", "Cd", "Se", "Cd", "Se", "Cd", "Se", "Cd", "Se", "Cd", "Se", "Cd", "Cd", "Cd", "Se", "Se", "Se", "Se", "Cd", "Se", "Cd", "Se", "Cd", "Se", "Cd", "Se", "Cd", "Cd", "Se", "Pd", "Pd", "Pd", "Pd", "Pd", "Pd", "Cu", "Pd", "Cu", "Cu", "Cu", "Cu", "Cu", "Cu", "Cu", "Cu", "Cu", "Cu", "Cu", "Cu", "Cu", "Cu", "Cu", "Cu", "Cu", "Cu", "Cu", "Cu", "Cu", "Cu", "Cu", "Cu", "Cu", "Cu", "Cu", "Pd", "Pd", "Pd", "Pd", "Pd", "Pd", "Pd", "Cu", "Cu", "Cu", "Cu", "Cu", "Cu", "Cu", "Cu", "Cu", "Cu", "Cu", "Cu", "Cu", "Cu", "Cu", "Cu", "Cu", "Cu", "Cu", "Cu", "Cu", "Pd", "Pd", "Pd", "Pd", "Pd", "Pd", "Pd"], "cartesian_positions_angstrom": [[1.678, 6.09, -15.952], [-2.048, 12.145, -15.955], [-3.29, 7.13, -15.957], [-0.215, 9.2, -15.962], [-0.831, 6.641, -15.944], [-3.894, 4.575, -15.94], [-5.185, 10.176, -15.933], [-5.805, 7.628, -15.927], [-4.558, 12.673, -15.919], [-2.648, 9.66, -15.929], [-1.412, 4.077, -15.906], [0.409, 1.096, -15.886], [2.32, 8.732, -15.894], [1.075, 3.575, -15.855], [0.73, 7.72, -14.328], [-4.235, 8.663, -14.269], [-7.36, 6.574, -14.228], [-2.356, 5.615, -14.179], [-1.131, 10.624, -14.129], [-4.861, 6.122, -14.091], [3.163, 7.137, -14.074], [0.15, 5.218, -14.046], [2.621, 4.559, -14.051], [-3.578, 11.123, -14.044], [-0.482, 2.6, -13.99], [-1.773, 8.105, -13.976], [-2.99, 3.102, -13.963], [-6.701, 9.063, -13.95], [-4.383, 4.464, -12.114], [-3.99, 7.44, -11.947], [0.022, 6.957, -11.935], [-0.022, 3.966, -11.91], [0.305, 0.597, -11.906], [-4.533, 11.925, -11.9], [-2.321, 10.739, -10.892], [2.21, 7.875, -10.692], [-2.342, 3.407, -10.666], [-1.93, 8.094, -10.54], [-6.424, 10.626, -10.546], [-6.199, 8.002, -10.54], [-2.198, 11.494, -8.278], [-2.226, 4.414, -8.209], [2.178, 7.1, -8.149], [2.149, 4.443, -8.089], [-2.164, 7.07, -8.064], [-6.502, 7.047, -8.063], [-0.061, 10.656, -6.91], [0.015, 7.988, -6.884], [-4.325, 10.663, -6.904], [-4.334, 7.989, -6.876], [-0.059, 3.549, -6.897], [0.001, 0.887, -6.9], [0.0, 7.088, -4.391], [0.0, 4.424, -4.391], [-4.346, 7.088, -4.391], [-4.346, 4.424, -4.391], [-4.346, 14.177, -4.391], [-4.346, 11.513, -4.391], [-2.173, 3.544, -3.136], [2.173, 7.968, -3.136], [-2.173, 10.633, -3.136], [-2.173, 7.968, -3.136], [-6.519, 10.633, -3.136], [-6.519, 7.968, -3.136], [2.173, 7.088, -0.627], [2.173, 4.424, -0.627], [-2.173, 7.088, -0.627], [-2.173, 4.424, -0.627], [-6.519, 7.088, -0.627], [-2.173, 11.513, -0.627], [0.0, 3.544, 0.627], [0.0, 0.879, 0.627], [0.0, 10.633, 0.627], [0.0, 7.968, 0.627], [-4.346, 10.633, 0.627], [-4.346, 7.968, 0.627], [-4.346, 14.177, 3.136], [-4.346, 11.513, 3.136], [0.0, 7.088, 3.136], [0.0, 4.424, 3.136], [-4.346, 7.088, 3.136], [-4.346, 4.424, 3.136], [-6.519, 10.633, 4.391], [-6.519, 7.968, 4.391], [-2.173, 3.544, 4.391], [2.173, 7.968, 4.391], [-2.173, 10.633, 4.391], [-2.173, 7.968, 4.391], [-6.501, 7.075, 6.883], [-2.197, 11.503, 6.911], [2.179, 7.104, 6.9], [2.189, 4.432, 6.879], [-2.114, 7.107, 6.906], [-2.205, 4.438, 6.89], [-0.002, 3.468, 7.975], [-4.366, 10.604, 8.157], [-4.367, 3.568, 8.163], [-4.322, 7.932, 8.169], [0.034, 8.007, 8.201], [0.022, 0.834, 8.177], [-0.116, 4.623, 10.374], [-4.428, 6.93, 10.614], [-4.536, 11.459, 10.684], [-4.205, 14.063, 10.678], [-4.524, 4.29, 10.752], [0.199, 7.243, 10.76], [-6.456, 8.1, 11.891], [-2.119, 3.942, 11.917], [2.429, 8.207, 11.912], [1.772, 3.784, 11.919], [-2.436, 10.497, 11.948], [-2.197, 7.652, 12.01], [-2.015, 5.893, 13.964], [-3.846, 8.993, 13.978], [-0.183, 2.958, 13.979], [-6.971, 6.869, 14.001], [1.082, 7.945, 14.024], [-0.732, 11.047, 14.045], [3.595, 7.452, 14.034], [3.003, 4.91, 14.06], [0.502, 5.426, 14.115], [-6.362, 9.434, 14.109], [-1.364, 8.496, 14.148], [-4.481, 6.46, 14.183], [-3.238, 11.505, 14.273], [-2.66, 3.375, 14.365], [0.783, 1.367, 15.869], [1.411, 3.883, 15.879], [2.032, 6.43, 15.901], [-4.811, 10.442, 15.902], [-0.445, 6.942, 15.91], [-2.928, 7.462, 15.915], [-1.06, 4.446, 15.91], [-5.415, 7.963, 15.921], [-4.181, 13.076, 15.922], [-2.305, 9.973, 15.94], [0.128, 9.438, 15.945], [-6.034, 5.44, 15.942], [-1.662, 1.821, 15.938], [-3.558, 4.968, 15.962], [-3.246, 11.508, 17.779], [3.591, 7.444, 17.798], [-2.618, 3.394, 17.767], [-4.484, 6.451, 17.803], [-6.349, 9.477, 17.779], [0.491, 5.414, 17.776], [-1.382, 8.46, 17.802], [-6.965, 6.959, 17.779], [-0.13, 2.89, 17.761], [-1.991, 5.938, 17.785], [-3.862, 8.977, 17.788], [2.968, 4.909, 17.765], [1.111, 7.941, 17.78], [-0.759, 11.001, 17.8], [-6.041, 5.431, 19.652], [0.793, 1.38, 19.643], [-1.06, 4.398, 19.636], [-2.936, 7.456, 19.639], [-4.797, 10.495, 19.648], [2.042, 6.428, 19.642], [0.18, 9.476, 19.638], [-4.172, 13.02, 19.643], [-1.683, 1.882, 19.636], [-3.55, 4.916, 19.641], [-5.42, 7.964, 19.647], [1.415, 3.906, 19.647], [-0.438, 6.938, 19.638], [-2.316, 9.992, 19.649], [-3.248, 11.505, 21.516], [3.599, 7.458, 21.506], [-2.613, 3.394, 21.495], [-4.487, 6.44, 21.502], [-6.344, 9.477, 21.495], [0.489, 5.429, 21.508], [-1.37, 8.466, 21.468], [-6.977, 6.948, 21.512], [-0.132, 2.88, 21.528], [-1.998, 5.934, 21.475], [-3.866, 8.963, 21.51], [2.972, 4.935, 21.523], [1.119, 7.954, 21.491], [-0.755, 10.993, 21.513]]}, "structure_relaxed_in_r2scan": {"lattice_angstrom": [[4.346, 7.089, 0.0], [-8.692, 7.089, 0.0], [-0.27, -2.209, 39.327]], "species": ["Cu", "Cu", "Cu", "Cu", "Cu", "Cu", "Cu", "Cu", "Cu", "Cu", "Cu", "Cu", "Cu", "Cu", "Cu", "Cu", "Cu", "Cu", "Cu", "Pd", "Pd", "Pd", "Cu", "Pd", "Cu", "Pd", "Pd", "Pd", "Se", "Cd", "Cd", "Se", "Cd", "Se", "Cd", "Se", "Cd", "Se", "Cd", "Se", "Se", "Se", "Cd", "Se", "Cd", "Cd", "Cd", "Se", "Cd", "Se", "Cd", "Se", "Cd", "Se", "Cd", "Se", "Cd", "Se", "Cd", "Se", "Cd", "Se", "Cd", "Se", "Cd", "Se", "Cd", "Se", "Cd", "Se", "Cd", "Se", "Cd", "Se", "Cd", "Se", "Cd", "Se", "Cd", "Se", "Cd", "Se", "Cd", "Se", "Cd", "Se", "Cd", "Se", "Cd", "Se", "Cd", "Se", "Cd", "Se", "Cd", "Cd", "Cd", "Se", "Se", "Se", "Se", "Cd", "Se", "Cd", "Se", "Cd", "Se", "Cd", "Se", "Cd", "Cd", "Se", "Pd", "Pd", "Pd", "Pd", "Pd", "Pd", "Cu", "Pd", "Cu", "Cu", "Cu", "Cu", "Cu", "Cu", "Cu", "Cu", "Cu", "Cu", "Cu", "Cu", "Cu", "Cu", "Cu", "Cu", "Cu", "Cu", "Cu", "Cu", "Cu", "Cu", "Cu", "Cu", "Cu", "Cu", "Cu", "Pd", "Pd", "Pd", "Pd", "Pd", "Pd", "Pd", "Cu", "Cu", "Cu", "Cu", "Cu", "Cu", "Cu", "Cu", "Cu", "Cu", "Cu", "Cu", "Cu", "Cu", "Cu", "Cu", "Cu", "Cu", "Cu", "Cu", "Cu", "Pd", "Pd", "Pd", "Pd", "Pd", "Pd", "Pd"], "cartesian_positions_angstrom": [[1.681, 6.08, -15.958], [-2.043, 12.139, -15.953], [-3.283, 7.114, -15.968], [-0.204, 9.199, -15.974], [-0.815, 6.63, -15.96], [-3.883, 4.572, -15.938], [-5.169, 10.178, -15.943], [-5.79, 7.608, -15.945], [-4.54, 12.662, -15.919], [-2.654, 9.667, -15.948], [-1.402, 4.078, -15.905], [0.416, 1.088, -15.898], [2.331, 8.734, -15.903], [1.073, 3.585, -15.868], [0.739, 7.718, -14.353], [-4.222, 8.649, -14.301], [-7.352, 6.574, -14.233], [-2.352, 5.62, -14.18], [-1.125, 10.61, -14.153], [-4.851, 6.103, -14.086], [3.176, 7.124, -14.092], [0.15, 5.222, -14.037], [2.619, 4.552, -14.073], [-3.578, 11.111, -14.013], [-0.457, 2.597, -14.004], [-1.763, 8.096, -14.009], [-2.978, 3.109, -13.957], [-6.686, 9.063, -13.998], [-4.392, 4.447, -12.128], [-3.957, 7.475, -11.986], [0.02, 7.025, -11.967], [-0.04, 3.977, -11.89], [0.316, 0.689, -11.966], [-4.56, 11.953, -11.887], [-2.345, 10.75, -10.925], [2.221, 7.875, -10.65], [-2.364, 3.403, -10.679], [-1.925, 8.117, -10.493], [-6.431, 10.626, -10.546], [-6.191, 7.997, -10.522], [-2.211, 11.498, -8.276], [-2.235, 4.416, -8.201], [2.172, 7.101, -8.137], [2.14, 4.446, -8.068], [-2.173, 7.067, -8.06], [-6.513, 7.047, -8.07], [-0.072, 10.657, -6.921], [0.009, 7.989, -6.868], [-4.329, 10.658, -6.909], [-4.339, 7.987, -6.862], [-0.067, 3.547, -6.904], [-0.001, 0.888, -6.886], [0.0, 7.088, -4.391], [0.0, 4.424, -4.391], [-4.346, 7.088, -4.391], [-4.346, 4.424, -4.391], [-4.346, 14.177, -4.391], [-4.346, 11.513, -4.391], [-2.173, 3.544, -3.136], [2.173, 7.968, -3.136], [-2.173, 10.633, -3.136], [-2.173, 7.968, -3.136], [-6.519, 10.633, -3.136], [-6.519, 7.968, -3.136], [2.173, 7.088, -0.627], [2.173, 4.424, -0.627], [-2.173, 7.088, -0.627], [-2.173, 4.424, -0.627], [-6.519, 7.088, -0.627], [-2.173, 11.513, -0.627], [0.0, 3.544, 0.627], [0.0, 0.879, 0.627], [0.0, 10.633, 0.627], [0.0, 7.968, 0.627], [-4.346, 10.633, 0.627], [-4.346, 7.968, 0.627], [-4.346, 14.177, 3.136], [-4.346, 11.513, 3.136], [0.0, 7.088, 3.136], [0.0, 4.424, 3.136], [-4.346, 7.088, 3.136], [-4.346, 4.424, 3.136], [-6.519, 10.633, 4.391], [-6.519, 7.968, 4.391], [-2.173, 3.544, 4.391], [2.173, 7.968, 4.391], [-2.173, 10.633, 4.391], [-2.173, 7.968, 4.391], [-6.502, 7.07, 6.886], [-2.2, 11.499, 6.899], [2.18, 7.104, 6.912], [2.189, 4.436, 6.862], [-2.108, 7.101, 6.913], [-2.208, 4.438, 6.873], [0.0, 3.476, 7.986], [-4.37, 10.605, 8.153], [-4.365, 3.551, 8.145], [-4.319, 7.934, 8.145], [0.037, 7.995, 8.204], [0.03, 0.842, 8.166], [-0.126, 4.642, 10.353], [-4.421, 6.918, 10.595], [-4.545, 11.457, 10.649], [-4.184, 14.054, 10.683], [-4.52, 4.282, 10.702], [0.194, 7.258, 10.804], [-6.43, 8.106, 11.874], [-2.127, 3.963, 11.941], [2.456, 8.208, 11.891], [1.742, 3.811, 11.952], [-2.437, 10.54, 11.979], [-2.223, 7.658, 12.021], [-2.006, 5.906, 13.959], [-3.841, 8.978, 13.961], [-0.192, 2.969, 13.985], [-6.945, 6.863, 13.987], [1.086, 7.945, 13.995], [-0.736, 11.045, 14.065], [3.607, 7.457, 14.045], [3.002, 4.919, 14.056], [0.509, 5.424, 14.107], [-6.37, 9.44, 14.113], [-1.361, 8.503, 14.156], [-4.467, 6.453, 14.184], [-3.241, 11.506, 14.291], [-2.663, 3.39, 14.381], [0.785, 1.363, 15.858], [1.417, 3.884, 15.876], [2.03, 6.432, 15.89], [-4.807, 10.442, 15.892], [-0.441, 6.942, 15.899], [-2.924, 7.463, 15.91], [-1.057, 4.459, 15.91], [-5.416, 7.962, 15.911], [-4.175, 13.079, 15.923], [-2.303, 9.972, 15.939], [0.139, 9.426, 15.95], [-6.037, 5.446, 15.947], [-1.672, 1.82, 15.928], [-3.554, 4.976, 15.966], [-3.242, 11.516, 17.78], [3.59, 7.444, 17.799], [-2.619, 3.393, 17.764], [-4.482, 6.453, 17.811], [-6.354, 9.477, 17.777], [0.492, 5.41, 17.775], [-1.383, 8.459, 17.807], [-6.966, 6.962, 17.79], [-0.135, 2.886, 17.75], [-1.987, 5.94, 17.794], [-3.866, 8.985, 17.779], [2.971, 4.912, 17.763], [1.109, 7.934, 17.788], [-0.758, 10.999, 17.8], [-6.044, 5.431, 19.665], [0.79, 1.382, 19.651], [-1.06, 4.394, 19.644], [-2.941, 7.461, 19.647], [-4.799, 10.504, 19.655], [2.04, 6.417, 19.656], [0.18, 9.47, 19.647], [-4.176, 13.018, 19.66], [-1.686, 1.877, 19.643], [-3.551, 4.912, 19.649], [-5.423, 7.971, 19.656], [1.415, 3.903, 19.651], [-0.436, 6.933, 19.652], [-2.321, 9.994, 19.652], [-3.255, 11.503, 21.54], [3.594, 7.457, 21.521], [-2.622, 3.393, 21.51], [-4.493, 6.436, 21.517], [-6.352, 9.477, 21.514], [0.479, 5.422, 21.529], [-1.377, 8.462, 21.482], [-6.979, 6.95, 21.539], [-0.142, 2.876, 21.532], [-2.007, 5.933, 21.496], [-3.873, 8.969, 21.517], [2.962, 4.927, 21.549], [1.113, 7.952, 21.517], [-0.764, 10.984, 21.523]]}}, {"contact_face": "(210)", "contact_strains_percent": [5.8, -3.5], "area_angstrom2": 61.6, "formula": "Cd28Cu44Pd16Se28", "electron_barrier_eV": -0.17, "hole_barrier_eV": 1.58, "interface_energy_J_per_m2": 1.06, "k_mesh": [4, 4, 1], "largest_force_eV_per_angstrom": 0.05, "relaxation_settled": true, "thickest_mixed_layer_angstrom": 0.0, "contact_atoms": 60, "contact_atoms_over_3.6_angstrom_from_the_semiconductors": 38, "structure_from_the_learned_potential": {"lattice_angstrom": [[0.0, 7.089, 0.0], [-8.692, 0.0, 0.0], [4.168, 0.001, 38.222]], "species": ["Cu", "Pd", "Pd", "Cu", "Cu", "Cu", "Cu", "Cu", "Cu", "Pd", "Cu", "Pd", "Cu", "Cu", "Cu", "Cu", "Cu", "Cu", "Pd", "Pd", "Se", "Cd", "Cd", "Se", "Se", "Cd", "Se", "Cd", "Se", "Se", "Cd", "Cd", "Cd", "Se", "Cd", "Se", "Cd", "Se", "Cd", "Se", "Cd", "Se", "Cd", "Se", "Cd", "Se", "Cd", "Se", "Cd", "Se", "Cd", "Se", "Cd", "Se", "Cd", "Se", "Cd", "Se", "Cd", "Se", "Cd", "Se", "Cd", "Se", "Cd", "Cd", "Se", "Se", "Se", "Cd", "Cd", "Se", "Se", "Cd", "Cd", "Se", "Pd", "Cu", "Cu", "Pd", "Cu", "Cu", "Cu", "Cu", "Pd", "Cu", "Pd", "Cu", "Cu", "Cu", "Cu", "Cu", "Cu", "Pd", "Pd", "Cu", "Cu", "Cu", "Cu", "Cu", "Cu", "Cu", "Pd", "Pd", "Cu", "Cu", "Cu", "Cu", "Cu", "Cu", "Pd", "Pd", "Cu", "Cu", "Cu", "Cu"], "cartesian_positions_angstrom": [[-0.112, 0.887, -16.681], [-4.467, 6.208, -16.665], [-4.462, 2.665, -16.664], [-0.164, 4.45, -16.611], [-7.064, 2.716, -15.873], [-7.091, 6.171, -15.853], [-2.684, 4.445, -15.837], [-2.785, 0.886, -15.748], [-5.419, 4.442, -15.104], [-1.0, 2.591, -14.984], [-5.33, 0.89, -14.99], [-0.968, 6.291, -14.904], [-7.784, 0.961, -14.365], [-7.999, 4.385, -14.216], [-3.624, 6.121, -14.192], [-3.639, 2.732, -14.18], [-2.066, 0.936, -13.345], [-1.958, 4.399, -13.382], [-6.234, 6.145, -13.388], [-6.151, 2.741, -13.343], [-4.329, 4.385, -12.252], [-4.491, 0.786, -12.237], [-8.617, 7.058, -12.112], [-0.011, 4.374, -11.87], [-2.198, 0.855, -10.778], [-2.261, 3.495, -10.623], [-6.578, 0.794, -10.564], [-6.507, 3.442, -10.586], [-2.181, 4.408, -8.17], [-6.504, 4.396, -8.149], [-2.185, -0.03, -8.18], [-6.513, 7.048, -8.047], [-8.691, 3.533, -6.883], [-8.727, 0.87, -6.916], [-4.338, 3.538, -6.868], [-4.32, 0.879, -6.908], [-4.346, 7.088, -4.391], [-4.346, 4.424, -4.391], [-8.692, 7.088, -4.391], [-8.692, 4.424, -4.391], [-6.519, 3.544, -3.136], [-6.519, 0.879, -3.136], [-2.173, 3.544, -3.136], [-2.173, 0.879, -3.136], [-2.173, 7.088, -0.627], [-2.173, 4.424, -0.627], [-6.519, 7.088, -0.627], [-6.519, 4.424, -0.627], [-4.346, 3.544, 0.627], [-4.346, 0.879, 0.627], [-8.692, 3.544, 0.627], [-8.692, 0.879, 0.627], [-8.692, 7.088, 3.136], [-8.692, 4.424, 3.136], [-4.346, 7.088, 3.136], [-4.346, 4.424, 3.136], [-2.173, 3.544, 4.391], [-2.173, 0.879, 4.391], [-6.519, 3.544, 4.391], [-6.519, 0.879, 4.391], [-6.514, 7.076, 6.881], [-6.48, 4.412, 6.918], [-2.176, 7.081, 6.866], [-2.196, 4.42, 6.91], [0.001, 3.502, 8.046], [-4.328, 3.512, 8.176], [-0.01, 0.852, 8.148], [-4.334, 0.862, 8.168], [-8.63, 4.339, 10.564], [0.002, 6.987, 10.584], [-4.251, 7.041, 10.622], [-4.314, 4.399, 10.773], [-6.5, 0.841, 11.862], [-6.585, 3.524, 12.111], [-2.022, 4.335, 12.237], [-2.186, 0.839, 12.251], [-0.359, 6.292, 13.342], [-4.441, 4.48, 13.343], [-4.556, 0.858, 13.383], [-0.272, 2.601, 13.381], [-2.873, 6.277, 14.176], [-2.888, 2.582, 14.187], [-7.197, 0.842, 14.206], [-7.424, 4.507, 14.364], [-5.542, 2.75, 14.902], [-1.182, 4.435, 14.984], [-5.51, 6.135, 14.981], [-1.09, 0.903, 15.101], [-3.726, 4.433, 15.751], [-3.827, 0.902, 15.833], [-8.113, 2.627, 15.85], [-8.136, 6.266, 15.868], [-6.348, 0.907, 16.606], [-2.046, 6.213, 16.659], [-2.042, 2.666, 16.662], [-6.4, 4.432, 16.678], [-4.65, 6.179, 17.444], [-4.658, 2.7, 17.426], [-0.318, 0.9, 17.526], [-0.29, 4.439, 17.468], [-2.936, 0.897, 18.287], [-2.925, 4.439, 18.268], [-7.24, 6.232, 18.3], [-7.245, 2.649, 18.297], [-1.168, 6.214, 19.106], [-1.173, 2.67, 19.11], [-5.493, 0.896, 19.084], [-5.54, 4.441, 19.138], [-8.11, 0.893, 19.949], [-8.1, 4.441, 19.93], [-3.786, 6.194, 19.922], [-3.791, 2.687, 19.92], [-6.376, 6.245, 20.792], [-6.384, 2.634, 20.773], [-2.051, 0.894, 20.75], [-2.023, 4.444, 20.694]]}, "structure_relaxed_in_r2scan": {"lattice_angstrom": [[0.0, 7.089, 0.0], [-8.692, 0.0, 0.0], [4.217, -0.003, 38.194]], "species": ["Cu", "Pd", "Pd", "Cu", "Cu", "Cu", "Cu", "Cu", "Cu", "Pd", "Cu", "Pd", "Cu", "Cu", "Cu", "Cu", "Cu", "Cu", "Pd", "Pd", "Se", "Cd", "Cd", "Se", "Se", "Cd", "Se", "Cd", "Se", "Se", "Cd", "Cd", "Cd", "Se", "Cd", "Se", "Cd", "Se", "Cd", "Se", "Cd", "Se", "Cd", "Se", "Cd", "Se", "Cd", "Se", "Cd", "Se", "Cd", "Se", "Cd", "Se", "Cd", "Se", "Cd", "Se", "Cd", "Se", "Cd", "Se", "Cd", "Se", "Cd", "Cd", "Se", "Se", "Se", "Cd", "Cd", "Se", "Se", "Cd", "Cd", "Se", "Pd", "Cu", "Cu", "Pd", "Cu", "Cu", "Cu", "Cu", "Pd", "Cu", "Pd", "Cu", "Cu", "Cu", "Cu", "Cu", "Cu", "Pd", "Pd", "Cu", "Cu", "Cu", "Cu", "Cu", "Cu", "Cu", "Pd", "Pd", "Cu", "Cu", "Cu", "Cu", "Cu", "Cu", "Pd", "Pd", "Cu", "Cu", "Cu", "Cu"], "cartesian_positions_angstrom": [[-0.125, 0.897, -16.679], [-4.486, 6.209, -16.664], [-4.482, 2.677, -16.664], [-0.176, 4.452, -16.613], [-7.072, 2.721, -15.879], [-7.095, 6.184, -15.857], [-2.702, 4.451, -15.832], [-2.8, 0.89, -15.771], [-5.42, 4.451, -15.127], [-0.997, 2.592, -14.989], [-5.337, 0.897, -14.993], [-0.959, 6.301, -14.916], [-7.763, 0.971, -14.372], [-8.011, 4.391, -14.233], [-3.634, 6.133, -14.209], [-3.643, 2.741, -14.197], [-2.096, 0.928, -13.381], [-1.92, 4.413, -13.417], [-6.238, 6.124, -13.402], [-6.143, 2.783, -13.364], [-4.282, 4.376, -12.204], [-4.5, 0.793, -12.274], [-8.629, 7.081, -12.143], [-0.01, 4.393, -11.85], [-2.198, 0.854, -10.759], [-2.241, 3.497, -10.615], [-6.575, 0.785, -10.559], [-6.484, 3.445, -10.624], [-2.174, 4.409, -8.136], [-6.499, 4.39, -8.146], [-2.178, -0.024, -8.222], [-6.508, 7.049, -8.065], [-8.682, 3.522, -6.904], [-8.723, 0.86, -6.901], [-4.339, 3.525, -6.887], [-4.312, 0.867, -6.893], [-4.346, 7.088, -4.391], [-4.346, 4.424, -4.391], [-8.692, 7.088, -4.391], [-8.692, 4.424, -4.391], [-6.519, 3.544, -3.136], [-6.519, 0.879, -3.136], [-2.173, 3.544, -3.136], [-2.173, 0.879, -3.136], [-2.173, 7.088, -0.627], [-2.173, 4.424, -0.627], [-6.519, 7.088, -0.627], [-6.519, 4.424, -0.627], [-4.346, 3.544, 0.627], [-4.346, 0.879, 0.627], [-8.692, 3.544, 0.627], [-8.692, 0.879, 0.627], [-8.692, 7.088, 3.136], [-8.692, 4.424, 3.136], [-4.346, 7.088, 3.136], [-4.346, 4.424, 3.136], [-2.173, 3.544, 4.391], [-2.173, 0.879, 4.391], [-6.519, 3.544, 4.391], [-6.519, 0.879, 4.391], [-6.526, 7.065, 6.902], [-6.484, 4.404, 6.9], [-2.175, 7.068, 6.886], [-2.204, 4.41, 6.892], [-0.007, 3.503, 8.062], [-4.337, 3.517, 8.218], [-0.016, 0.845, 8.144], [-4.342, 0.863, 8.132], [-8.636, 4.328, 10.555], [-0.028, 6.988, 10.621], [-4.274, 7.041, 10.611], [-4.319, 4.399, 10.754], [-6.505, 0.854, 11.843], [-6.581, 3.542, 12.139], [-2.018, 4.338, 12.27], [-2.235, 0.83, 12.203], [-0.377, 6.328, 13.361], [-4.42, 4.471, 13.378], [-4.6, 0.868, 13.414], [-0.281, 2.578, 13.397], [-2.878, 6.286, 14.194], [-2.885, 2.587, 14.205], [-7.199, 0.845, 14.227], [-7.452, 4.515, 14.368], [-5.563, 2.757, 14.912], [-1.186, 4.44, 14.99], [-5.525, 6.134, 14.985], [-1.102, 0.907, 15.124], [-3.724, 4.433, 15.769], [-3.822, 0.906, 15.829], [-8.12, 2.638, 15.854], [-8.143, 6.265, 15.876], [-6.35, 0.905, 16.61], [-2.044, 6.221, 16.662], [-2.041, 2.663, 16.662], [-6.402, 4.44, 16.677], [-4.651, 6.194, 17.437], [-4.66, 2.694, 17.416], [-0.312, 0.904, 17.526], [-0.292, 4.443, 17.465], [-2.921, 0.898, 18.28], [-2.916, 4.441, 18.255], [-7.232, 6.234, 18.298], [-7.237, 2.654, 18.29], [-1.156, 6.218, 19.096], [-1.161, 2.674, 19.099], [-5.482, 0.898, 19.068], [-5.527, 4.442, 19.125], [-8.092, 0.896, 19.937], [-8.088, 4.442, 19.912], [-3.77, 6.198, 19.903], [-3.776, 2.689, 19.895], [-6.346, 6.238, 20.777], [-6.356, 2.648, 20.756], [-2.021, 0.898, 20.728], [-2.002, 4.448, 20.668]]}}], "notes_on_the_results": {"notes": ["at electron barriers under 0.16 eV the Fermi level is inside r²SCAN's own conduction band, whose electrons may hold the barrier up", "the search could add or remove atoms at the chemical potentials given, as if from a reservoir, and the interface energy includes what that gained; had the two crystals been their only source, with pure elements left over, the same cells would give 1.06 J/m², or less if those elements reacted in turn", "the calculated gap is 0.2 to 0.4 eV narrower than the measured one"]}, "run_times": ["structure search with the learned potential PET-MAD, 2 runs (116 to 182 atoms): 571 to 996 s each on 16 vCPUs (Intel Xeon).", "r²SCAN relaxation in our DFT code (182 atoms): 685 s on 60 vCPUs (Intel Xeon).", "r²SCAN single point in our DFT code (182 atoms): 1,136 s on 60 vCPUs (Intel Xeon).", "r²SCAN relaxation in our DFT code (116 atoms): 208 s on 16 vCPUs (Intel Xeon).", "r²SCAN single point in our DFT code (116 atoms): 265 s on 16 vCPUs (AMD EPYC)."]}